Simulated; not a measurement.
{"formula": "Ta2O5", "space_group": "C2/c", "property": "spin–orbit splittings at the band edges", "method": {"name": "r²SCAN with spin–orbit coupling", "program": "dft", "known_error": "In our tests on 11 semiconductors with no atom heavier than tellurium, r²SCAN's split-off energies were typically 5% under the measured ones (in Carrier and Wei, arXiv:cond-mat/0403409), while its gaps are usually too narrow, and its spin splittings have had only one test against measurement (Sakano et al., arXiv:1205.3005)."}, "notes": ["The bands, and so the gap, were made self-consistent with spin–orbit coupling, with no atom moved.", "The crystal has an inversion, which with time reversal keeps every level twofold, so no band's spins are split.", "Coordinates of k are in the reciprocal axes of the conventional cell.", "The remaining notes are on the crystal's structure and ground state.", "In a wide-gap oxide of Ti, V, Nb, Ta, Mo or W, the gap in r²SCAN is typically 0 to 15% below the measured edge of absorption, by our tests."], "values": {"r²SCAN_gap_without_the_coupling_eV": 3.67, "r²SCAN_gap_with_the_coupling_eV": 3.63, "valence_top_at": "Γ", "conduction_bottom_at": "near k = (0.1, 0.46, −0.06)", "valence_spin_splitting_meV": 0, "valence_spin_splitting_coefficient_α_eV_Å": 0, "conduction_spin_splitting_meV": 0, "conduction_spin_splitting_coefficient_α_eV_Å": 0}, "measured": ["Measured on Ta2O5 (phase not stated): band gap 4.2 eV (300 K).", "Measured on Ta2O5 (phase not stated): band gap 3.9 eV."], "structure": {"cell": {"a": 12.82, "b": 4.867, "c": 5.534, "beta": 103.83}, "sites": [["Ta", "8f", 0.1402, 0.2463, 0.2654], ["O", "4e", 0, 0.1031, 0.25], ["O", "8f", 0.1102, 0.4453, 0.9751], ["O", "8f", 0.2049, 0.0706, 0.6275]], "relaxed_in": "r²SCAN", "starting_structure": "a calculated one from the Open Quantum Materials Database"}, "ground_state": {"method": "r²SCAN", "program": "dft", "energy_above_hull_meV_per_atom": 0, "magnetic_order": "none"}, "notes_on_the_results": {"notes": ["Without the coupling, neither edge is a threefold level that lies clear of the other bands, so no split-off energy is given."]}, "run_times": {"this_property": ["r²SCAN+SOC single point with band energies (14 atoms, 60 k-points, with a search for the band edges): 2.7 min on 16 vCPUs (AMD EPYC)."]}}